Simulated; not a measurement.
{"film": "amorphous In–Ga–Zn oxide (In:Ga:Zn = 3:1:1)", "defect": "one H in an oxygen vacancy", "method": "Plane-wave PAW DFT in VASP 6.6.1, with the potentials In_d, Ga_d_GW, Zn, O and H, at 450 eV, in a periodic amorphous cell of about 72 metal atoms, made self-consistent at the one k-point (¼, ¼, ¼). Each run begins with a rough one in PBEsol, which in a charged cell gives a BRMIX warning, as it starts from neutral atoms. Every run is a single point at a structure that r²SCAN relaxed in our DFT code, in a cell that a learned potential had quenched. A defect's structure is a minimum from a search about one site. It needn't be the lowest there, nor its charge the stable one. The cell has one defect for about 100 O, and a uniform background cancels any charge. Its O are matched to the perfect film's by the least movement, which also names any vacant site, and a distance from the defect is from the nearest of that site and its H. r²SCAN and LAK are meta-GGAs, and HSE06 is a screened hybrid. A shift is a core electron's binding energy, as XPS sees it, less its element's mean in the perfect cell. An initial-state shift has no hole, and is that of the depth of r²SCAN's 1s level, for the metals too. A shift with the hole comes from the cost in total energy of taking an electron from one atom's O 1s, In 3d, Ga 2p or Zn 2p shell and out of the cell, while the valence electrons relax, without spin, and the atoms and the other core electrons are held. That cost less the 1s level's depth is set against its mean over eight O, or two atoms of that metal, drawn at random from the perfect cell, and the difference is added to the initial-state shift. A defect's cell is aligned with the perfect one on the levels of the half of the atoms that lie furthest from the defect. The atoms described are any hydroxyl's O, the nearest metal to any H on metal and, where electrons are trapped, the nearby metal or pair of metals whose spheres gain most s electrons in r²SCAN. Beside an H, those must also match the metals that hold the electrons in our DFT code. If that leaves no O or no metal, the most changed one is added, which is that within 4 Å whose 1s level the defect moves most, up or down. In, Ga and Zn count as bonded to O within 2.65, 2.35 and 2.5 Å, and to H within 2.45, 2.2 and 2.25, and H to O within 1.3.", "film's_making": "The film is modelled by 8 cubic, periodic and stoichiometric cells of 168 atoms, with no surface and no hydrogen of their own. A learned potential cooled each from a melt, at 10 K/ps from 1,900 to 700 K, at no pressure. r²SCAN relaxed the cells to zero pressure, though a cube keeps a shear stress of about 1 GPa, and aged them: it put a vacancy (neutral, and +2) or a proton at each O, or a hydride beside each metal atom, relaxed, undid that and relaxed again, and kept any form that was over 0.04 eV lower with no O–O or metal–metal bond. A wider search can still find lower ones. A sputtered or ALD film isn't made so, and its structure may differ.", "known_errors": "An initial-state shift can have the wrong sign beside a defect: in our first 450 or so defects, r²SCAN's hole added 0.4 to 1.0 eV at a hydroxyl, and took 0.3 to 1.0 eV from a metal with trapped electrons, 0.2 ± 0.1 from a hydride's metal and 0.1 ± 0.2 from an O beside a vacancy. Beside a charged defect that was alone, with no free carriers, the shifts would be roughly 0.2 eV higher for each positive charge and lower for each negative one, which can be 100% of them, and that isn't added. The few drawn atoms leave the zero of the shifts with a hole unsure by about 0.04 eV, or 8% of a shift of 0.5 eV. In five defects' cells, a cutoff of 600 eV or four k-points moved r²SCAN's shifts by at most 0.01 eV, or 2% of their mean size. Between gases, such shifts were within about 5% of those of PySCF with all electrons, though each metal had only two or three gases. No larger cell was tried, and no second code has repeated a film.", "lab_check": "Against hydroxyls' measured O 1s shifts in eight crystalline hydroxides and oxyhydroxides, r²SCAN's were 14% (0.16 eV) off on average, mostly too small, which passes our bar of 25%. LAK's and HSE06's were 12% off. In amorphous InGaZnO₄, ZnGa₂O₄ and ZnAl₂O₄, seven separations of O 1s from a metal's line, less the same in that metal's own oxide, were 92% (0.23 eV) off in r²SCAN, which misses that bar, though the sources themselves scatter by 0.1 to 0.3 eV. The shifts of metal–metal bonds in GaSe and InSe had the right sign and were 33% too small, but are too few for a test. No shift at a vacancy or a hydride was checked.", "series": "XPS shifts: single H atoms in oxygen vacancies in amorphous In–Ga–Zn oxide (In:Ga:Zn = 3:1:1)", "cell": {"name": "cell 3, site 136, from a later search", "atoms_with_no_defect": "In42 Ga14 Zn14 O98", "side_Å": 13.0, "film's_density_g/cm³": 6.27}, "charge": "−1", "hydrogen_is": "H on metal", "metals_about_the_vacant_site_in_the_perfect_film": "In3Ga", "atoms_within_4_Å_of_the_defect_or_described_below,_by_their_numbers_in_this_cell,_xyz_in_Å": "the vacant site: 1.14 -1.04 -0.88; H 167: 0.00 0.00 0.00; Ga 50: 1.69 -1.56 0.55; In 39: 0.53 1.55 -0.51; In 10: 2.70 -0.79 -1.79; In 37: 0.57 -2.93 -2.11; O 74: 0.06 -1.72 1.60; O 86: -2.46 0.04 -0.23; In 21: -1.83 -1.70 0.66; O 145: -0.46 1.46 2.33; O 78: 2.33 -0.06 1.54; Zn 56: 0.58 -0.05 2.73; O 73: -0.26 -1.26 -3.29; O 148: -0.38 1.52 -2.38; O 129: 2.56 1.47 -1.01; O 140: 2.69 -2.78 -2.68; In 12: -1.78 0.03 -2.48; O 135: -1.32 -2.93 -0.97; In 6: -2.47 1.19 1.59; O 159: 2.46 0.30 -3.51; O 124: 4.39 -0.66 -0.62; O 127: 2.33 -3.09 1.46; O 77: 0.07 3.38 0.35; O 90: 0.82 -4.58 -0.88; Zn 61: 3.90 1.08 0.39; O 103: -2.66 -0.71 2.56; In 25: 0.81 -0.05 -4.67", "about_this_form": ["A wider search in r²SCAN has since found a lower form at this site and charge.", "Its H is bonded as at charge +1, and metals nearby trap the two further electrons. Except in Ga-rich films with no In, such forms nearly always lie over their site's form at +1 in HSE06, even with the Fermi level at the conduction edge."], "atoms": [{"line": "O 1s of atom 124", "is": "the most changed O within 4 Å", "neighbours_(and_how_many_O_each_metal_has)": "Ga at 1.79 Å (4 O), In at 2.06 Å (4 O), Zn at 2.08 Å (5 O)", "from_the_defect_Å": 3.28, "in_the_perfect_film": "Ga at 1.83 Å (4 O), Ga at 2.06 Å (5 O), In at 2.07 Å (5 O)", "moved_from_there_Å": 0.95, "initial-state_shift_in_r²SCAN_eV": -0.2, "of_which_the_change_from_the_perfect_film_eV": -0.42, "shift_with_the_hole_eV": {"r²SCAN": -0.11, "LAK": -0.09, "HSE06": -0.14}}, {"line": "In 3d of atom 39", "is": "the nearest metal to an H on metal", "neighbours": "O at 2.07, 2.08 and 2.09 Å; H at 1.71 Å; nearest metal Zn at 3.05 Å", "from_the_defect_Å": 1.71, "in_the_perfect_film": "O at 2.09, 2.15, 2.17, 2.20 and 2.30 Å; nearest metal In at 3.20 Å", "moved_from_there_Å": 0.41, "initial-state_shift_in_r²SCAN_eV": 0.09, "of_which_the_change_from_the_perfect_film_eV": -0.42, "shift_with_the_hole_eV": {"r²SCAN": -0.08, "LAK": -0.11, "HSE06": -0.1}}, {"line": "Ga 2p of atom 50", "is": "a metal with a share of the trapped electrons", "neighbours": "O at 1.89, 1.91 and 1.95 Å; nearest metal In at 2.66 Å", "from_the_defect_Å": 1.62, "in_the_perfect_film": "O at 1.85, 1.87, 1.89, 2.05 and 2.06 Å; nearest metal Zn at 2.90 Å", "moved_from_there_Å": 0.36, "s_electrons_gained_in_r²SCAN": 0.13, "initial-state_shift_in_r²SCAN_eV": 0.29, "of_which_the_change_from_the_perfect_film_eV": 0.23, "shift_with_the_hole_eV": {"r²SCAN": -0.27, "LAK": -0.28, "HSE06": -0.27}}, {"line": "In 3d of atom 10", "is": "a metal with a share of the trapped electrons", "neighbours": "O at 2.05, 2.06, 2.18 and 2.39 Å; nearest metal Ga at 2.66 Å", "from_the_defect_Å": 1.82, "in_the_perfect_film": "O at 2.02, 2.07, 2.14, 2.18 and 2.30 Å; nearest metal Ga at 3.02 Å", "moved_from_there_Å": 0.38, "s_electrons_gained_in_r²SCAN": 0.06, "initial-state_shift_in_r²SCAN_eV": 0.18, "of_which_the_change_from_the_perfect_film_eV": -0.07, "shift_with_the_hole_eV": {"r²SCAN": -0.17, "LAK": -0.21, "HSE06": -0.19}}], "other_atoms_within_4_Å": {"columns": "the atom (and its neighbours), its distance from the defect in Å, its initial-state shift in r²SCAN, and the change in that from the perfect film, in eV", "rows": ["In 37 (5 O, was 6 O) 2.33 -0.01 0.27", "O 74 (In2GaZn) 2.35 0.57 0.40", "O 86 (In4) 2.47 -0.01 -0.41", "In 21 (5 O) 2.58 0.01 -0.13", "O 145 (In2Zn) 2.79 -0.04 0.14", "O 78 (InGaZn2) 2.79 -0.19 -0.18", "Zn 56 (4 O) 2.79 0.33 0.20", "O 73 (In3Zn) 2.80 0.25 0.24", "O 148 (In2Zn, was In3Zn) 2.85 -0.47 -0.16", "O 129 (In3Zn) 2.88 -0.06 -0.26", "O 140 (In2Ga) 2.94 -0.20 -0.11", "In 12 (6 O) 3.05 -0.08 -0.05", "O 135 (In4) 3.10 0.01 0.04", "In 6 (5 O) 3.17 0.04 0.04", "O 159 (In4) 3.23 -0.13 -0.11", "O 127 (InGa2) 3.33 0.14 -0.06", "O 77 (In3Zn) 3.40 0.22 -0.02", "O 90 (In3) 3.56 -0.37 0.07", "Zn 61 (5 O, was 4 O) 3.70 -0.39 -0.27", "O 103 (In4) 3.77 -0.31 -0.13", "In 25 (5 O, was 6 O) 3.93 0.23 0.00"]}, "initial-state_shifts_in_r²SCAN_of_the_cell's_97_O": {"mean_change_from_the_perfect_film_of_the_15_within_4_Å_eV": -0.06, "greatest_eV": {"here": 0.95, "at_the_same_sites_in_the_perfect_film": 0.93}, "number_over_+0.8_eV": {"here": 3, "at_the_same_sites_in_the_perfect_film": 3}}, "rough_addition_to_the_shifts_beside_the_defect_if_it_were_alone,_with_no_background_or_free_carriers,_as_a_point_charge_in_the_film's_calculated_static_permittivity_eV": -0.19, "mean_seconds_for_one_hole_on_16_vCPUs,_with_the_last_two_starting_from_r²SCAN's_orbitals": {"the start in PBEsol": 280, "r²SCAN": 434, "LAK": 552, "HSE06": 2663}, "run_times": ["r²SCAN ground state, with core levels and field gradients, in VASP, 2 runs (168 atoms): 472 to 531 s each on 16 vCPUs (Intel Xeon).", "single points with a core hole in r²SCAN, then LAK, then HSE06, in VASP, 4 runs (168 atoms): 3,341 to 4,563 s each on 16 vCPUs (AMD EPYC, Intel Xeon).", "LAK ground state, with core levels and field gradients, in VASP (168 atoms): 1,027 s on 16 vCPUs (AMD EPYC).", "HSE06 ground state, with core levels and field gradients, in VASP (168 atoms): 3,760 s on 16 vCPUs (AMD EPYC)."]}